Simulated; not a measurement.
{"formula": "La4IrGe2", "space_group": "C2/m", "property": "electric field gradients and quadrupole couplings", "method": {"name": "r²SCAN", "program": "our DFT code", "known_error": "In our tests on 74 crystals, none a known magnet or with a U, 83 quadrupole couplings lay typically 10% from the measured ones, but small ones can be far off, and in four salts with nearly degenerate d orbitals Fe's Mössbauer splittings were mostly 1.6 to 3 times too large."}, "notes": ["The gradients are for atoms at rest. Vzz is the tensor's principal value of largest size. A coupling is the size of eQVzz/h, for the isotope's tabulated quadrupole moment Q (Stone, IAEA, INDC(NDS)-0833, 2021). A site's number counts its element's sites in the structure's order. The gradients are calculated with harder PAW data than usual, which can change the gradients at elements other than Ir by about a tenth.", "Spin–orbit coupling is left out, which can move the gradients at and beside Ir. In our tests it moved some heavy elements' by next to nothing, and Bi's in Bi₂Se₃ by over half.", "The gradient at Ir is less sure than the known error says. In our repeats of gradients over 0.3 × 10²¹ V/m² that passed our other checks, our DFT code's and VASP's sizes differed by over a quarter at 17 of 48 sites of Ni and 12 of 44 of Ir, against 4% of all others.", "The gradients are those of the magnetic state, whose order, uneven filling of the orbitals or slight distortion can give a site a gradient or an asymmetry that the structure's symmetry forbids. Where it makes a site's atoms differ, the largest is given. An NQR line leaves out the hyperfine field of that order, which would split it."], "caution": "Some of these results are doubtful; see the notes after them.", "structure": {"cell": {"a": 11.514, "b": 4.629, "c": 8.673, "beta": 121.41}, "sites": [["La", "4i", 0.0817, 0, 0.3604], ["La", "4i", 0.3169, 0, 0.9335], ["Ir", "2a", 0, 0, 0], ["Ge", "4i", 0.3737, 0, 0.3579]], "relaxed_in": "r²SCAN", "starting_structure": "a calculated one from the Alexandria database"}, "values": {"sites": {"La1": {"Vzz_1e21_V_per_m2": -0.65, "asymmetry": 0.08, "isotope": "139La", "quadrupole_coupling_size_MHz": 3.25, "highest_NQR_line_MHz": 0.696}, "La2": {"Vzz_1e21_V_per_m2": 13.4, "asymmetry": 0.72, "isotope": "139La", "quadrupole_coupling_size_MHz": 66.7, "highest_NQR_line_MHz": 13.5}, "Ge": {"Vzz_1e21_V_per_m2": 10.9, "asymmetry": 0.32, "isotope": "73Ge", "quadrupole_coupling_size_MHz": 51.5, "highest_NQR_line_MHz": 8.52}}}, "ground_state": {"method": "r²SCAN", "program": "our DFT code", "energy_above_hull_meV_per_atom": 66, "magnetic_order": "ferromagnetic", "kind_of_order_is_decided_in_this_method": false}, "notes_on_the_results": {"notes": ["By Löwdin's projections, Ir's d orbitals hold 8.04 electrons, and dxy + dx²−y² − (dxz + dyz)/2 − dz² is +0.05, with z along the axis of Vzz. These counts move charge from anions to cations, so they compare only between sites with like neighbours, and to about 0.03 electron. A positive imbalance makes Vzz more positive, but uneven p orbitals, which aren't counted, often outweigh it.", "At La1, La2 and Ge, a coarser mesh of k-points may change the gradient by up to a quarter, or by 0.04 × 10²¹ V/m² where it is small.", "The remaining notes are on the crystal's structure and ground state.", "DFT often gives a metal weak moments that the real one lacks, so this one's may not be real."]}, "run_times": {"this_property": ["Our DFT code, r²SCAN single point with electric field gradients, 2 runs (7 atoms, spin-polarised, 800 eV cutoff): 2.9 min (945 k-points) and 6.6 min (2,160 k-points) on 16 vCPUs.", "Our DFT code, r²SCAN single point (7 atoms, 450 k-points, spin-polarised): 63 s on 16 vCPUs (AMD EPYC).", "Together these used 2.8 vCPU-hours."]}}